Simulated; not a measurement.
{"formula": "Mn4GaGeC2", "space_group": "P-6m2", "property": "magnetic ground state among collinear orders", "method": {"name": "r²SCAN", "program": "our DFT code", "known_error": "On metals of V to Ni other than oxides and halides in our tests, it told rightly whether a magnet has a net moment or is an antiferromagnet in 82 of 96, made strong magnets' net moments 14% too large on average, and gave moments to 13 of 22 that have no magnetic order. Its competing phases and elements may have used any of our builds. Put on one zero, their energies agreed within 0.13 meV per atom in nine of ten, but about one magnetic run in fifty ended in another state."}, "notes": ["The moments are spins alone, and a site's is that within a sphere whose radius is about 0.4 of its atom's shortest bond.", "A label such as Mn1 counts that element's sites, in the structure's order.", "Moments that are too large can reverse the polarisation's sign, as they do in iron.", "In our tests r²SCAN made most magnetic metals' net moments too large, a few by over half. A weak moment can be several times too large, and even a large one may not be real."], "caution": "Some of these results are doubtful; see the notes after them.", "structure": {"cell": {"a": 2.948, "c": 12.013}, "sites": [["Mn", "2g", 0, 0, 0.342], ["Mn", "2h", "1/3", "2/3", 0.1704], ["Ga", "1a", 0, 0, 0], ["Ge", "1d", "1/3", "2/3", 0.5], ["C", "2i", "2/3", "1/3", 0.2526]], "relaxed_in": "r²SCAN", "starting_structure": "a calculated one from the Open Quantum Materials Database"}, "values": {"magnetic_order": "ferrimagnetic", "kind_of_order_is_decided_in_this_method": false, "net_moment_μB_per_formula_unit": 4.74, "magnetisation_T": 0.61, "site_moments_μB": {"Mn1": [2.25, 2.22], "Mn2": [2.35, -2.09], "Ge": -0.08, "C": [0.02, -0.27]}, "spin_polarisation_at_fermi_level_percent": -18, "list_of_orders": [{"order": "spins opposed in all of the Mn1–Mn2 pairs at 2.69 Å, all of the Mn1–Mn1 pairs at 3.88 Å and all of the Mn2–Mn2 pairs at 4.07 Å", "energy_meV_per_magnetic_atom": -12.1}, {"order": "spins opposed in none of the Mn1–Mn2 pairs at 2.69 Å, none of the Mn1–Mn1 pairs at 3.88 Å and all of the Mn2–Mn2 pairs at 4.07 Å", "energy_meV_per_magnetic_atom": -12.0}, {"order": "spins opposed in none of the Mn1–Mn2 pairs at 2.69 Å, all of the Mn1–Mn1 pairs at 3.88 Å and all of the Mn2–Mn2 pairs at 4.07 Å", "energy_meV_per_magnetic_atom": -11.5}, {"order": "the ground state's order (spins opposed in half of the Mn1–Mn2 pairs at 2.69 Å, none of the Mn1–Mn1 pairs at 3.88 Å and all of the Mn2–Mn2 pairs at 4.07 Å)", "energy_meV_per_magnetic_atom": -10.7}, {"order": "parallel spins", "energy_meV_per_magnetic_atom": 0}]}, "ground_state": {"method": "r²SCAN", "program": "our DFT code", "energy_above_hull_meV_per_atom": 54}, "repeats": [{"of": "relaxation and ground state", "report": ["VASP relaxed Mn₄GaGeC₂ again in r²SCAN, from our DFT code's structure but with its own starting spins, with VASP's own PAW files and energies of the elements. Our DFT code's values are in brackets.", "It has space group P-6m2, with a = 2.952 Å (2.948 Å), c = 12.012 Å (12.013 Å), and no atom shifted by more than 0.002 Å within the cell.", "Formation energy: −0.098 eV per atom (−0.103).", "Volume: 11.33 Å³ per atom (11.31).", "Gap: 0.00 eV (0.00).", "Net moment: 4.75 μB per formula unit (4.74).", "Largest site moment: 2.36 μB (2.35).", "Magnetism: undecided, since the lowest states are too close to rank with confidence. One has opposed spins and no net moment, and the results here are for another, which is ferrimagnetic, with a net moment of 4.75 μB per formula unit (μ₀M = 0.610 T). Spins are opposed in half of the Mn1–Mn2 pairs at 2.68 Å and in none of the Mn1–Mn1 pairs at 2.95 Å. The moments within atomic spheres, whose radii are about 0.4 of each atom's shortest bond and so grow with it, are Mn1 2.26 and 2.23; Mn2 2.36 and −2.09; Ge −0.08; C 0.02 and −0.27 μB.", "This is the lowest state found from 24 collinear starts. On the structure relaxed from parallel spins, rougher runs with fewer k-points give the states these energies in meV per Mn, by the share of pairs that are opposed: all of Mn1–Mn2 at 2.69 Å, all of Mn1–Mn1 at 3.83 Å and all of Mn2–Mn2 at 4.07 Å, −18.6; this order (half of Mn1–Mn2 at 2.69 Å, none of Mn1–Mn1 at 3.83 Å and all of Mn2–Mn2 at 4.07 Å), −16.9; all of Mn1–Mn2 at 2.69 Å, all of Mn1–Mn1 at 3.83 Å and none of Mn2–Mn2 at 4.07 Å, −14.4; parallel, 0. With each relaxed and with the full k-points, this state lies 23 meV per Mn below parallel spins. The order that is lowest in the list ends 0.3 meV per Mn above this one. The list leaves out further states, from −13.9 up.", "This order shifts atoms by up to 0.03 Å, which is averaged out in the structure above."], "run_times": {"this_calculation": ["VASP, r²SCAN single point, 22 runs: from 2.3 min (8 atoms, 72 k-points, spin-polarised, light settings) to 2.3 h (16 atoms, 288 k-points, spin-polarised, light settings) on 4 vCPUs, summing to 6.5 h.", "VASP, r²SCAN single point, 12 runs (spin-polarised): from 4.2 min (8 atoms, 676 k-points) to 71 min (16 atoms, 288 k-points, light settings) on 16 vCPUs (AMD EPYC), summing to 3.9 h.", "The learned potential PET-OMat, finite-difference Hessian to precondition DFT's relaxation, 9 runs: from 10 s to 12 s (both of those: 8 atoms) on 4 vCPUs (AMD EPYC), summing to 99 s.", "VASP, r²SCAN relaxation, 9 runs (spin-polarised): from 8.0 min (8 atoms, 300 k-points, 3 steps) to 74 min (16 atoms, 112 k-points, 7 steps) on 16 vCPUs, summing to 4.1 h.", "VASP, r²SCAN single point with band energies (8 atoms, 784 k-points, bands at 183 k-points, spin-polarised): 11 min on 16 vCPUs (AMD EPYC).", "Together these used 158 vCPU-hours."]}}], "notes_on_the_results": {"notes": ["By their coarse meshes of k-points, the list's energies can be several meV off.", "The polarisation is averaged over about 0.1 eV, and is negative since it favours the minority spin.", "The magnetic order is undecided, since the lowest states are too close to rank with confidence. One of them has opposed spins and no net moment, and the values are for another. Spins are opposed in half of the Mn1–Mn2 pairs at 2.67 Å and in none of the Mn1–Mn1 pairs at 2.95 Å.", "This is the lowest state found from 24 collinear starts. The list's distances and energies, per Mn, are from rougher runs with fewer k-points, on the structure relaxed from parallel spins. With the two compared states relaxed and with the full k-points, this state lies 20 meV per Mn below parallel spins. The order that is lowest in the list ends 2.2 meV per Mn above this one. The list leaves out further states, from −10.7 up.", "In its magnetic order, a distortion shifts atoms by up to 0.03 Å, which is averaged out in the structure that is given."]}}